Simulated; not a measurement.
{"formula": "Sc4RhGa2Al", "space_group": "R-3m", "property": "electric field gradients and quadrupole couplings", "method": {"name": "r²SCAN", "program": "dft", "known_error": "In our tests on 74 crystals, 83 quadrupole couplings of various elements lay typically 10% from the measured ones, and within 25% four times in five, though small ones can be far off."}, "notes": ["The gradients are for atoms at rest. Vzz is the tensor's principal value of largest size. A coupling is the size of eQVzz/h, for the isotope's tabulated quadrupole moment Q (Stone, IAEA, INDC(NDS)-0833, 2021). A site's number counts its element's sites in the structure's order."], "caution": "Some of these results are doubtful; see the notes after them.", "values": {"sites": {"Sc1": {"Vzz_1e21_V_per_m2": -1.2, "asymmetry": 0.0, "isotope": "45Sc", "quadrupole_coupling_size_MHz": 6.37, "highest_NQR_line_MHz": 1.37}, "Sc2": {"Vzz_1e21_V_per_m2": 1.71, "asymmetry": 0.0, "isotope": "45Sc", "quadrupole_coupling_size_MHz": 9.08, "highest_NQR_line_MHz": 1.95}, "Rh": {"Vzz_1e21_V_per_m2": 4.48, "asymmetry": 0.0}, "Ga": {"Vzz_1e21_V_per_m2": 0.57, "asymmetry": 0.0, "isotope": "69Ga", "quadrupole_coupling_size_MHz": 2.34, "highest_NQR_line_MHz": 1.17}, "Al": {"Vzz_1e21_V_per_m2": -0.45, "asymmetry": 0.0, "Vzz_axis": "along c (towards a neighbouring Sc)", "isotope": "27Al", "quadrupole_coupling_size_MHz": 1.61, "highest_NQR_line_MHz": 0.483}}}, "structure": {"cell": {"a": 4.704, "c": 22.951}, "sites": [["Sc", "6c", 0, 0, 0.1203], ["Sc", "6c", 0, 0, 0.3717], ["Rh", "3a", 0, 0, 0], ["Ga", "6c", 0, 0, 0.2484], ["Al", "3b", 0, 0, 0.5]], "relaxed_in": "r²SCAN", "starting_structure": "a calculated one from the Alexandria database"}, "ground_state": {"method": "r²SCAN", "program": "dft", "energy_above_hull_meV_per_atom": 96, "magnetic_order": "none"}, "notes_on_the_results": {"notes": ["By Löwdin's projections, Al's p orbital along the axis of Vzz holds 0.84 electrons, and the two across it 0.81 each on average. These counts move charge from anions to cations, so they compare only between sites with like neighbours, and to about 0.03 electron. In our tests an imbalance of under 0.2 electron followed the gradient poorly.", "At Sc1, Sc2, Rh and Ga, a coarser mesh of k-points may change the gradient by up to a quarter, or by 0.04 × 10²¹ V/m² where it is small."]}, "run_times": {"this_property": ["r²SCAN single point with electric field gradients, 2 runs (8 atoms): 8 s (1,372 k-points) and 14 s (2,916 k-points) on 16 vCPUs (AMD EPYC).", "r²SCAN single point (8 atoms, 784 k-points): 14 s on 4 vCPUs (AMD EPYC).", "Together these used 6.8 vCPU-minutes."]}}